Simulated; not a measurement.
{"formula": "MnAu7In2Sb2", "space_group": "I4/mmm", "property": "Mössbauer parameters", "of": {"nucleus": "197Au"}, "method": {"name": "r²SCAN", "program": "dft", "known_error": "Those of linear gold(I) were 11 to 38% too small, and those of square-planar gold(III) up to 1.9 mm/s off, most of all where the measured one is near zero. These runs use the DFT code's usual PAW data, as the ground state did."}, "notes": ["The hyperfine field rests on the calculated magnetic order, leaves out its orbital and dipolar parts, which can be as large, and isn't given as a value. It has hardly been tested at this nucleus, and may be several times off.", "Spin–orbit coupling is left out, which can move the gradients at and beside Au, In and Sb. In our tests it moved some heavy elements' by next to nothing, and Bi's in Bi₂Se₃ by over half.", "The gradients are those of the magnetic state, whose order, uneven filling of the orbitals or slight distortion can give a site a gradient or an asymmetry that the structure's symmetry forbids.", "Where the asymmetry is near 1, the signs and Vzz's axis say little.", "A range runs over a site's atoms, which the magnetic state makes differ.", "The line was fitted to shifts from −1.47 to +2.45 mm/s, so one outside that range may be further off.", "The remaining notes are on the crystal's structure and ground state.", "r²SCAN can give a metal moments that are too large, or that the real one lacks, and can choose the wrong order."], "caution": "Some of these results are doubtful; see the notes after them.", "structure": {"cell": {"a": 4.022, "c": 33.019}, "sites": [["Mn", "2a", 0, 0, 0], ["Au", "2b", 0, 0, 0.5], ["Au", "4e", 0, 0, 0.2952], ["Au", "8g", 0, 0.5, 0.0637], ["In", "4e", 0, 0, 0.3763], ["Sb", "4e", 0, 0, 0.212]], "relaxed_in": "r²SCAN", "starting_structure": "a calculated one from the Alexandria database"}, "values": {"sites": {"Au1": {"isomer_shift_mm_per_s": null, "quadrupole_splitting_mm_per_s": -0.52, "Vzz_1e21_V_per_m2": -4.77, "asymmetry": 0.45, "Vzz_axis": "along c", "contact_hyperfine_field_T": null}, "Au2": {"isomer_shift_mm_per_s": null, "quadrupole_splitting_mm_per_s": -1.41, "Vzz_1e21_V_per_m2": -13.3, "asymmetry": 0.07, "Vzz_axis": "along c (along its bonds to In and Sb)", "contact_hyperfine_field_T": null}, "Au3": {"isomer_shift_mm_per_s": null, "quadrupole_splitting_mm_per_s": {"from": 0.47, "to": 0.57}, "Vzz_1e21_V_per_m2": {"from": 3.95, "to": 4.82}, "asymmetry": 0.89, "Vzz_axis": "along c", "contact_hyperfine_field_T": null}}}, "ground_state": {"method": "r²SCAN", "program": "dft", "energy_above_hull_meV_per_atom": 82, "magnetic_order": "antiferromagnetic"}, "notes_on_the_results": {"notes": ["The parameters are for atoms at rest. Velocities are for the γ ray of 77.3 keV. The splitting has the sign of eQVzz, for the ground level's tabulated quadrupole moment Q of +547 mb (Stone, IAEA, INDC(NDS)-0833, 2021). A site's number counts its element's sites in the structure's order.", "At Au1 the isomer shift comes out as +1.53 mm/s.", "At Au1, a coarser mesh of k-points changes the quadrupole splitting by 0.04 mm/s.", "At Au1 the calculation gives a contact hyperfine field of zero.", "At Au2 the isomer shift comes out as +3.70 mm/s.", "At Au2 the calculation gives a contact hyperfine field of size 0.2 T.", "At Au3 the isomer shift comes out as +1.79 mm/s.", "At Au3, a coarser mesh of k-points changes the quadrupole splitting by 0.05 mm/s.", "At Au3 the calculation gives a contact hyperfine field of size 0.1 to 23.8 T.", "By Löwdin's projections in the DFT code, Au1's d orbitals hold 9.73 electrons, and dxy + dx²−y² − (dxz + dyz)/2 − dz² is −0.01, with z along the axis of Vzz; Au2's d orbitals hold 9.58 electrons, and dxy + dx²−y² − (dxz + dyz)/2 − dz² is +0.04, with z along the axis of Vzz; Au3's d orbitals hold 9.70 electrons, and dxy + dx²−y² − (dxz + dyz)/2 − dz² is 0.00, with z along the axis of Vzz. These counts move charge from anions to cations, so they compare only between sites with like neighbours, and to about 0.03 electron. A positive imbalance makes Vzz more positive, but uneven p orbitals, which aren't counted, often outweigh it.", "The isomer shift is against a source in Pt, from the density at the nucleus by a straight line that is fitted to the measured shifts of 12 sites. It misses those by nearly a fifth of their range, so the shift isn't given as a value.", "The remaining notes are on the crystal's structure and ground state.", "In its magnetic order, a distortion strains the crystal by up to 0.4%, which is averaged out in the structure that is given."]}, "run_times": {"this_property": ["r²SCAN single point with electric field gradients (24 atoms, 384 k-points, spin-polarised): 8.0 min on 16 vCPUs (Intel Xeon).", "r²SCAN single point with electric field gradients on a coarser k-mesh as a check (24 atoms, 192 k-points, spin-polarised): 4.7 min on 16 vCPUs (Intel Xeon).", "r²SCAN single point (24 atoms, 192 k-points, spin-polarised): 3.9 min on 16 vCPUs (Intel Xeon).", "Together these used 4.4 vCPU-hours."]}}